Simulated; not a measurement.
{"formula": "ZrV6Ga6", "space_group": "Immm", "property": "Bader charges", "method": {"name": "r²SCAN, with Bader's analysis of the density", "program": "our DFT code", "known_error": "In our tests on over 100 crystals, our DFT code's and VASP's mean charges of an element differed by 0.01 e in the median, and by about 0.3 e at most, in perchlorates, where our DFT code's match a calculation with all the electrons."}, "notes": ["Sites are numbered by element in the order of the structure's list, and are given only where an element's atoms differ by 0.05 e or more.", "A Bader charge is not an oxidation state: in a salt it's usually smaller, and in an alloy it also counts how the atoms share the space.", "Our own script averages the atoms' charges, and gives any maximum of the density on a bond between two like atoms of a non-metal or metalloid to those atoms.", "Electrons between the atoms, as in an electride, count as an atom's unless the density has a maximum there.", "The remaining notes are on the crystal's structure and ground state.", "A non-collinear magnetic order, of which none was calculated, may be lower."], "caution": "The crystal's structure or ground state is in some doubt; see the notes after the results.", "structure": {"cell": {"a": 5.168, "b": 8.834, "c": 8.884}, "sites": [["Zr", "2a", 0, 0, 0], ["V", "4j", 0.5, 0, 0.2428], ["V", "8k", 0.25, 0.25, 0.25], ["Ga", "4g", 0, 0.3377, 0], ["Ga", "4h", 0, 0.3271, 0.5], ["Ga", "4i", 0, 0, 0.3148]], "relaxed_in": "r²SCAN", "starting_structure": "a calculated one from the Alexandria database"}, "values": {"mean_charges_e": {"Zr": 1.44, "V": 0.52, "Ga": -0.76}, "charges_of_unlike_sites_e": {"Ga1": -0.6, "Ga2": -0.88, "Ga3": -0.8}, "mean_basin_volumes_Å3": {"Zr": 15.4, "V": 12.2, "Ga": 19.1}}, "ground_state": {"method": "r²SCAN", "program": "our DFT code", "energy_above_hull_meV_per_atom": 96, "magnetic_order": "ferrimagnetic", "kind_of_order_is_decided_in_this_method": false}, "notes_on_the_results": {"notes": ["The remaining notes are on the crystal's structure and ground state.", "The magnetic order is undecided, since the lowest states are too close to rank with confidence. Only some starts reach its moments, and DFT often gives such a metal moments that the real one lacks, so this one's may not be real."]}, "run_times": {"this_property": ["Our DFT code, r²SCAN single point with Bader charges (13 atoms, 500 k-points, spin-polarised): 63 s on 16 vCPUs (AMD EPYC)."]}}